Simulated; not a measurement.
{"formula": "Ca2InGaF8", "space_group": "P2/m", "property": "band gap", "method": {"name": "HSE06, without phonons or spin–orbit coupling, but for the values that name the coupling", "program": "dft", "known_error": "In our tests on 31 oxides and halides of Zn, Cd, Ga, In, Ge, Sn or Sb, HSE06's gap was nearly always narrower than the measured one, by 0.55 eV on average."}, "notes": ["Coordinates of k are in the reciprocal axes of the conventional cell."], "structure": {"cell": {"a": 4.979, "b": 7.312, "c": 5.076, "beta": 90.31}, "sites": [["Ca", "2i", 0, 0.2562, 0], ["In", "1g", 0.5, 0, 0.5], ["Ga", "1h", 0.5, 0.5, 0.5], ["F", "2m", 0.2212, 0, 0.889], ["F", "2n", 0.237, 0.5, 0.7874], ["F", "4o", 0.2972, 0.3188, 0.3261]], "relaxed_in": "r²SCAN", "starting_structure": "a calculated one from the Alexandria database"}, "values": {"band_gap_eV": 3.39, "gap_type": "indirect", "valence_top_at": "zone-boundary point k = (0.5, 0.5, −0.5)", "conduction_bottom_at": "zone-boundary point k = (0.5, 0, 0)", "least_direct_gap_eV": 3.77, "least_direct_gap_at": "zone-boundary point k = (0.5, 0, 0)", "band_gap_with_spin_orbit_eV": 3.38}, "ground_state": {"method": "r²SCAN", "program": "dft", "energy_above_hull_meV_per_atom": 103, "band_gap_eV": 2.69, "magnetic_order": "none"}, "notes_on_the_results": {"notes": ["The gap with spin–orbit coupling is HSE06's, less the 0.01 eV that the coupling takes from the gap in r²SCAN on this structure."]}, "run_times": {"this_property": ["HSE06 single point with band energies (12 atoms, 60 k-points, bands at 7 k-points): 11 s on 16 vCPUs (AMD EPYC).", "r²SCAN+SOC single point with band energies (12 atoms, 60 k-points, with a search for the band edges over many further k-points): 16 s on 16 vCPUs (AMD EPYC).", "Together these used 7.2 vCPU-minutes.", "Of these, the runs added for a study of the band edges with spin–orbit coupling (methods run: r²SCAN+SOC) used 4.3 vCPU-minutes.", "A calculation may also rest on runs that weren't added for it."]}}